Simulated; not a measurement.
{"material": "amorphous SiO₂/largely crystalline HfO₂ with an oxide layer of 75% Lu and 25% Sr", "family": "dipole layers between amorphous silica and largely crystalline hafnia", "design": {"dopant": "Lu", "codopant": "Sr", "share": 25}, "added_cations_1e14_per_cm2": {"Lu": 5.44, "Sr": 1.81}, "method": "Learned potentials made this structure. NEP89 quenched the two films, and PET-MAD relaxed them, and then, with every mass set to 25 u, melted the middle of the stack at 5000 K, held it at 3200 K for 4.5 ps, cooled it to 1400 K in 9 ps and then to 100 K, and relaxed it. r²SCAN at 500 eV (PAW, Γ point, dipole correction) then relaxed it for up to 12 steps, towards 0.12 eV/Å. Atoms tagged 0 stayed where the potentials put them, and those tagged 2 moved as one body. The undoped stacks' and crystalline oxides' values were calculated beforehand in the DFT code, with the same PAW files. A threshold shift is the vacuum step of a blank, which is the same stack with a layer of HfO₂, less this stack's.", "check_against_measurements": "This method missed its check: for six elements, differences between mean shifts were 0.32 V off, where 0.25 was allowed and predicting no change gives 0.44. That supports a large change's direction, and not its size. The other quantities are unchecked. No measured shift was compared for Lu. Measured with Sr alone, in other stacks: the most negative of five caps of unknown dose (Kirsch et al., Applied Physics Letters, 2008), whose shifts were 0.25 to 0.6 V in size (Sivasubramani et al., VLSI Symposium 2007).", "limits": "There is no silicon channel, gate metal or fixed charge, and the layer was put at the interface by hand. The potentials have no explicit long-range electrostatics. PET-MAD's energies favour large dipoles more than r²SCAN's do, so it probably exaggerates differences between layers. The slab's free faces can set its gap. The melt's height is fixed by an assumed volume for each oxide, which the added thickness mostly repeats.", "note": "This is one small glass. Its step scatters from glass to glass by 0.6 to 1.2 V, depending on the layer, so only the mean of many is a prediction. A state's shares are as the DFT code divides it among the atoms, and another division would give other shares.", "zero_of_the_shifts": "The blank only adds HfO₂ to HfO₂, which should shift nothing, yet its vacuum step lies 0.26 ± 0.05 V from that of the stack with no layer, for an unknown cause. So the zero of these shifts is unsure by about that much, and those from the blank were mostly more negative than the measured ones.", "threshold_shift_of_all_cells_V": {"mean": -0.418, "standard_error": 0.079, "cells": 126, "mean_from_the_stack_with_no_layer": -0.154}, "r2SCAN": {"vacuum_step_hafnia_less_silica_eV": -1.096, "slab_gap_eV": 4.401, "highest_filled_state_shares": {"Si": 0.0, "O": 0.95, "Hf": 0.05, "Sr": 0.0, "Lu": 0.0}, "lowest_empty_state_shares": {"Si": 0.01, "O": 0.44, "Hf": 0.51, "Sr": 0.01, "Lu": 0.03}, "threshold_shift_V": 0.245, "largest_force_left_eV_per_angstrom": 0.279, "dopants": {"Lu": {"effective_coordination_number": 5.25, "oxygen_bond_angstrom": 2.209, "share_of_its_oxygens_on_Si": 0.73, "share_of_its_oxygens_on_Hf": 0.27}, "Sr": {"effective_coordination_number": 4.8, "oxygen_bond_angstrom": 2.517, "share_of_its_oxygens_on_Si": 0.7, "share_of_its_oxygens_on_Hf": 0.7}}, "Si_O_Si_bridges": 38, "oxygens_on_one_Si": 20, "O_O_bonds": 0}, "structure_from_the_learned_potentials": {"cell_angstrom": [10.5, 10.5, 29.0], "elements": "Si O Si O O O O O O Si O O O O Si Si O Si O Si O O O O Si O Si Si O O Si O O Si Si Si O O O Si O Si O O O Si Si Si Si O O O O O O O O O O O Si Si O O Si O O Si O O O O O O O Hf Hf O O Hf O O O Hf O O Hf O Hf O O Hf O Hf O O Hf Hf O O Hf O O Hf O O O O Hf Hf Hf O O O O O Hf O Hf O O O O O O O O Hf Hf O O O Hf Hf Hf O O O O O O Hf Hf O Sr O O O Lu O O O Lu Lu Lu O O O O Lu Sr Lu O", "tags": "0001010000110101000111100111100111110110010100100001100100011101111000111121211111212121212121111122121121212222111221222221121112212212122212221111111111111111111", "positions_angstrom": [[9.522, 5.212, 6.403], [1.116, 10.161, 7.613], [8.882, 2.516, 6.396], [2.258, 1.401, 12.474], [2.77, 6.05, 5.57], [6.474, 1.149, 17.82], [8.828, 3.955, 5.619], [6.67, 3.954, 8.969], [2.35, 8.626, 5.688], [1.227, 9.735, 6.023], [7.858, 7.327, 14.997], [8.342, 7.178, 10.141], [7.623, 1.512, 6.129], [4.246, 8.458, 9.964], [9.323, 7.994, 6.342], [3.259, 4.512, 9.163], [2.025, 3.406, 5.308], [4.542, 7.228, 8.853], [2.175, 1.933, 7.358], [1.496, 10.429, 12.548], [6.211, 2.366, 10.964], [0.197, 1.16, 9.28], [1.806, 9.429, 13.794], [5.944, 7.46, 8.034], [6.15, 8.318, 6.654], [1.969, 9.52, 11.231], [7.928, 7.299, 11.715], [9.74, 7.698, 9.461], [2.966, 0.408, 9.301], [8.635, 5.38, 7.77], [1.447, 2.0, 5.901], [8.383, 0.974, 10.564], [6.223, 1.549, 15.345], [7.507, 1.628, 11.783], [2.996, 4.198, 14.261], [0.314, 4.985, 10.44], [1.71, 0.561, 5.18], [4.194, 3.208, 9.55], [4.416, 0.018, 11.37], [3.375, 7.465, 6.138], [9.518, 6.581, 5.56], [7.327, 0.861, 16.364], [7.717, 8.217, 6.235], [4.222, 5.804, 9.551], [3.365, 7.484, 7.764], [2.111, 4.739, 6.284], [8.196, 5.929, 14.208], [8.258, 4.146, 8.745], [6.875, 0.624, 7.295], [3.033, 4.495, 7.579], [9.944, 7.774, 7.848], [8.407, 2.545, 12.784], [0.434, 4.416, 11.912], [5.924, 9.937, 6.747], [8.842, 2.826, 7.994], [9.798, 9.282, 9.863], [4.935, 7.755, 5.683], [0.576, 4.932, 6.782], [10.242, 9.147, 5.654], [0.303, 6.611, 10.076], [9.263, 0.247, 9.395], [5.738, 2.698, 9.42], [5.98, 1.523, 8.287], [6.31, 7.026, 11.796], [3.341, 9.795, 10.421], [9.339, 4.353, 9.953], [4.958, 9.461, 16.666], [1.67, 0.915, 8.511], [10.326, 1.927, 6.024], [8.086, 10.448, 8.14], [1.762, 4.482, 9.766], [8.818, 6.391, 12.746], [1.347, 3.247, 19.111], [10.467, 0.43, 12.709], [1.473, 4.596, 23.815], [3.365, 9.271, 15.083], [8.478, 6.041, 22.285], [0.116, 0.819, 17.938], [7.586, 6.921, 17.825], [1.526, 9.984, 18.26], [4.03, 3.432, 17.952], [5.193, 6.698, 15.588], [6.721, 2.205, 21.809], [10.272, 1.946, 19.481], [1.466, 2.152, 23.752], [9.931, 5.6, 18.057], [3.221, 3.448, 23.391], [0.344, 8.536, 18.886], [6.723, 3.455, 23.396], [8.788, 3.065, 18.618], [4.976, 9.847, 23.812], [3.063, 2.334, 19.481], [10.22, 7.448, 21.794], [4.916, 10.104, 18.592], [8.475, 1.078, 20.192], [1.601, 0.863, 20.106], [6.934, 2.245, 19.619], [6.496, 7.961, 16.462], [6.726, 10.175, 21.998], [8.478, 9.853, 23.81], [7.984, 4.822, 17.984], [3.226, 4.919, 22.0], [9.059, 4.839, 15.055], [6.594, 7.195, 19.646], [10.222, 10.174, 21.988], [6.42, 9.11, 19.361], [3.22, 2.198, 21.804], [2.033, 9.194, 16.544], [4.976, 0.79, 22.29], [10.226, 8.702, 23.378], [1.473, 0.786, 22.277], [10.214, 2.202, 21.798], [6.626, 4.184, 19.316], [2.844, 5.952, 18.001], [3.3, 9.042, 19.205], [8.474, 2.16, 23.761], [4.976, 6.038, 22.288], [3.749, 0.623, 14.739], [3.227, 8.7, 23.382], [6.736, 7.453, 21.803], [3.229, 7.446, 21.799], [3.228, 10.171, 21.991], [4.97, 4.599, 23.82], [4.681, 8.465, 13.661], [6.551, 4.362, 16.623], [1.475, 7.405, 23.747], [6.587, 0.655, 12.72], [3.268, 7.063, 19.546], [10.254, 6.844, 19.551], [8.485, 7.409, 23.76], [6.725, 4.926, 22.006], [5.144, 7.123, 18.073], [8.474, 0.794, 22.283], [1.475, 6.033, 22.281], [4.544, 5.357, 17.083], [4.968, 2.156, 23.765], [8.376, 6.252, 20.157], [4.981, 7.406, 23.758], [8.475, 4.603, 23.816], [10.224, 4.92, 21.996], [4.928, 6.205, 20.268], [6.731, 8.703, 23.388], [10.221, 3.449, 23.387], [1.476, 9.847, 23.802], [1.089, 4.425, 16.889], [6.818, 5.112, 13.827], [7.577, 9.771, 16.143], [8.605, 1.754, 15.974], [4.416, 1.987, 16.291], [3.275, 0.934, 17.971], [5.026, 1.232, 20.012], [3.155, 5.014, 15.665], [5.896, 9.181, 12.121], [0.282, 2.662, 12.925], [5.071, 6.295, 13.452], [1.513, 6.223, 20.207], [8.024, 8.828, 12.243], [3.376, 5.147, 13.03], [4.274, 3.139, 14.378], [7.523, 3.26, 14.798], [9.286, 9.439, 14.259], [4.378, 1.548, 12.916], [1.567, 3.443, 14.442]]}, "structure_after_r2SCAN": {"cell_angstrom": [10.5, 10.5, 29.0], "elements": "Si O Si O O O O O O Si O O O O Si Si O Si O Si O O O O Si O Si Si O O Si O O Si Si Si O O O Si O Si O O O Si Si Si Si O O O O O O O O O O O Si Si O O Si O O Si O O O O O O O Hf Hf O O Hf O O O Hf O O Hf O Hf O O Hf O Hf O O Hf Hf O O Hf O O Hf O O O O Hf Hf Hf O O O O O Hf O Hf O O O O O O O O Hf Hf O O O Hf Hf Hf O O O O O O Hf Hf O Sr O O O Lu O O O Lu Lu Lu O O O O Lu Sr Lu O", "tags": "0001010000110101000111100111100111110110010100100001100100011101111000111121211111212121212121111122121121212222111221222221121112212212122212221111111111111111111", "positions_angstrom": [[9.522, 5.212, 6.403], [1.116, 10.161, 7.613], [8.882, 2.516, 6.396], [2.327, 1.391, 12.446], [2.77, 6.05, 5.57], [6.789, 0.686, 17.659], [8.828, 3.955, 5.619], [6.67, 3.954, 8.969], [2.35, 8.626, 5.688], [1.227, 9.735, 6.023], [8.302, 6.864, 14.908], [8.29, 7.191, 10.027], [7.623, 1.512, 6.129], [4.236, 8.445, 9.957], [9.323, 7.994, 6.342], [3.252, 4.509, 9.163], [2.025, 3.406, 5.308], [4.542, 7.228, 8.853], [2.175, 1.933, 7.358], [1.517, 10.478, 12.528], [6.186, 2.315, 10.93], [0.197, 1.153, 9.266], [1.78, 9.423, 13.763], [5.944, 7.46, 8.034], [6.15, 8.318, 6.654], [1.946, 9.53, 11.214], [7.896, 7.174, 11.605], [9.736, 7.687, 9.451], [2.979, 0.397, 9.282], [8.635, 5.38, 7.77], [1.447, 2.0, 5.901], [8.364, 0.912, 10.498], [6.524, 1.125, 15.212], [7.478, 1.508, 11.704], [3.238, 3.881, 14.217], [0.314, 4.968, 10.452], [1.71, 0.561, 5.18], [4.186, 3.201, 9.528], [4.412, -0.047, 11.374], [3.375, 7.465, 6.138], [9.518, 6.581, 5.56], [7.661, 0.484, 16.202], [7.717, 8.217, 6.235], [4.217, 5.8, 9.544], [3.365, 7.484, 7.764], [2.111, 4.739, 6.284], [8.451, 5.557, 13.919], [8.258, 4.146, 8.745], [6.875, 0.624, 7.295], [3.033, 4.495, 7.579], [9.944, 7.774, 7.848], [8.368, 2.422, 12.681], [0.48, 4.381, 11.917], [5.924, 9.937, 6.747], [8.842, 2.826, 7.994], [9.817, 9.265, 9.865], [4.935, 7.755, 5.683], [0.576, 4.932, 6.782], [10.242, 9.147, 5.654], [0.275, 6.601, 10.106], [9.282, 0.217, 9.364], [5.727, 2.701, 9.399], [5.98, 1.523, 8.287], [6.298, 6.847, 11.706], [3.324, 9.781, 10.41], [9.343, 4.344, 9.954], [5.229, 9.073, 16.449], [1.67, 0.915, 8.511], [10.326, 1.927, 6.024], [8.086, 10.448, 8.14], [1.756, 4.497, 9.754], [8.875, 6.193, 12.459], [1.636, 2.739, 19.032], [10.494, 0.477, 12.72], [1.778, 4.053, 23.638], [3.464, 9.026, 14.855], [8.783, 5.498, 22.108], [0.401, 0.315, 17.781], [7.948, 6.492, 17.71], [1.8, 9.477, 18.123], [4.208, 2.985, 17.698], [5.662, 6.338, 15.385], [7.026, 1.663, 21.632], [10.563, 1.419, 19.342], [1.771, 1.61, 23.575], [10.24, 5.074, 17.914], [3.526, 2.906, 23.214], [0.613, 8.028, 18.734], [7.028, 2.912, 23.218], [9.084, 2.572, 18.55], [5.281, 9.304, 23.635], [3.359, 1.839, 19.319], [10.525, 6.905, 21.617], [5.183, 9.603, 18.388], [8.791, 0.511, 20.026], [1.901, 0.335, 19.945], [7.242, 1.698, 19.474], [6.905, 7.547, 16.319], [7.031, 9.632, 21.821], [8.784, 9.31, 23.632], [8.285, 4.346, 17.99], [3.531, 4.376, 21.823], [9.392, 4.317, 14.452], [6.89, 6.743, 19.471], [10.527, 9.632, 21.811], [6.708, 8.64, 19.147], [3.526, 1.655, 21.627], [2.286, 8.706, 16.405], [5.281, 0.247, 22.112], [10.531, 8.159, 23.201], [1.778, 0.244, 22.1], [10.52, 1.659, 21.621], [6.867, 3.607, 19.202], [3.208, 5.486, 17.791], [3.599, 8.515, 19.023], [8.779, 1.617, 23.584], [5.281, 5.495, 22.111], [4.02, 0.33, 14.475], [3.532, 8.158, 23.205], [7.041, 6.911, 21.626], [3.534, 6.904, 21.622], [3.533, 9.628, 21.814], [5.275, 4.056, 23.643], [4.54, 8.01, 13.493], [6.897, 4.036, 16.53], [1.78, 6.862, 23.57], [6.562, 0.528, 12.598], [3.577, 6.549, 19.374], [10.549, 6.336, 19.397], [8.79, 6.867, 23.583], [7.03, 4.383, 21.829], [5.494, 6.623, 17.871], [8.779, 0.251, 22.106], [1.78, 5.49, 22.104], [4.875, 4.972, 16.764], [5.274, 1.613, 23.588], [8.654, 5.68, 19.971], [5.286, 6.863, 23.581], [8.78, 4.061, 23.639], [10.53, 4.377, 21.818], [5.239, 5.714, 20.086], [7.036, 8.16, 23.211], [10.526, 2.907, 23.21], [1.782, 9.304, 23.625], [1.53, 3.99, 16.88], [6.998, 4.825, 13.666], [7.939, 9.397, 15.974], [8.875, 1.476, 15.825], [4.722, 1.414, 16.21], [3.529, 0.425, 17.839], [5.31, 0.71, 19.837], [3.432, 5.12, 15.248], [5.822, 9.029, 12.143], [0.152, 2.755, 13.11], [5.173, 5.894, 13.32], [1.819, 5.705, 20.013], [7.969, 8.652, 12.267], [3.788, 4.256, 12.746], [4.511, 2.906, 14.701], [7.608, 2.952, 14.706], [9.588, 9.111, 14.091], [4.421, 1.635, 12.735], [1.792, 3.234, 14.487]]}, "run_times": ["melt and quench of 2 cells with the learned potential PET-MAD, 64 runs (163 atoms): 2,035 to 5,457 s each on 4 vCPUs (AMD EPYC, Intel Xeon).", "r²SCAN relaxation, 127 runs (163 atoms): 138 to 1,285 s each on 16 vCPUs (AMD EPYC, Intel Xeon).", "HSE06 single point, 4 runs (163 atoms): 678 to 1,212 s each on 16 vCPUs (Intel Xeon)."]}